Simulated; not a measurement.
{"formula": "La10In3Sb3", "space_group": "P-62m", "property": "relaxed structure and formation energy", "method": {"name": "r²SCAN", "program": "dft", "known_error": "On alloys and other crystals with few anions or none in our tests, it missed measured formation enthalpies by 0.05 eV per atom and volumes by 1.5% on average. Its competing phases and elements may have used any of our builds. Put on one zero, their energies agreed within 0.13 meV per atom in nine of ten, but about one magnetic run in fifty ended in another state."}, "notes": ["The values with spin–orbit coupling rest on a further run, with no atom moved and the spins started along c. All the others leave it out.", "The hull is built from a list of measured and predicted phases of these elements, in the same method. Most of those were relaxed by a learned potential and then loosely by DFT, which in a few left the potential's cell as it was.", "The states at the Fermi level are averaged over about 0.1 eV.", "A label such as La1 counts that element's sites, in the structure's order.", "Our list of phases has no other structure of this formula, so none was compared.", "r²SCAN can give a metal moments that are too large, or that the real one lacks, and can choose the wrong order."], "caution": "Some of these results are doubtful; see the notes after them.", "structure": {"cell": {"a": 9.622, "c": 6.836}, "sites": [["La", "3f", 0.2672, 0, 0], ["La", "3g", 0.7438, 0, 0.5], ["La", "4h", "1/3", "2/3", 0.2693], ["In", "3f", 0.62, 0, 0], ["Sb", "3g", 0.3814, 0, 0.5]], "relaxed_in": "r²SCAN", "before_relaxation": {"source": "a calculated one from the Alexandria database", "space_group": "P-62m", "cell": {"a": 9.577, "c": 6.766}, "sites": [["La", "3f", 0.25, 0, 0], ["La", "3g", 0.7536, 0, 0.5], ["La", "4h", "1/3", "2/3", 0.2692], ["In", "3f", 0.6087, 0, 0], ["Sb", "3g", 0.3845, 0, 0.5]]}}, "values": {"formation_energy_eV_per_atom": -0.837, "energy_above_hull_meV_per_atom": 35, "cohesive_energy_eV_per_atom": 4.22, "band_gap_eV": 0.0, "states_at_fermi_level_per_eV_per_atom": 0.61, "unenhanced_sommerfeld_coefficient_mJ_per_K2_per_mol_of_atoms": 1.44, "density_g_per_cm3": 6.36, "volume_Å3_per_atom": 34.25, "magnetic_order": "antiferromagnetic", "kind_of_order_is_decided_in_this_method": false, "net_moment_μB_per_formula_unit": 0.0, "formation_energy_with_spin_orbit_eV_per_atom": -0.84, "band_gap_with_spin_orbit_eV": 0.0, "states_at_fermi_level_with_spin_orbit_per_eV_per_atom": 0.61, "dimensions_of_bonding": 3, "is_polar": false, "nearest_neighbours_Å": {"La–La": 3.15, "La–Sb": 3.24, "La–In": 3.25}, "neighbours": {"La1": "3 In (2 at 3.25 and 1 at 3.39 Å), 2 Sb at 3.59 Å and 4 La at 4.02 Å", "La2": "3 Sb (2 at 3.24 and 1 at 3.49 Å), 2 In at 3.62 Å and 4 La at 3.96 Å", "La3": "8 La (1 at 3.15 and 7 at 3.68 to 4.02 Å), 3 Sb at 3.39 Å and 3 In at 3.53 Å", "In": "9 La at 3.25 to 3.62 Å", "Sb": "9 La at 3.24 to 3.59 Å"}, "lowest_mixture_of_other_formulas": [{"formula": "La5In3", "space_group": "I4/mcm", "share_of_atoms": 0.5, "formation_energy_eV_per_atom": -0.547, "structure_is_by_analogy": true}, {"formula": "La2Sb", "space_group": "I4/mmm", "share_of_atoms": 0.375, "formation_energy_eV_per_atom": -1.083, "structure_is_from": "the Materials Project"}, {"formula": "LaSb", "space_group": "Fm-3m", "share_of_atoms": 0.125, "formation_energy_eV_per_atom": -1.534, "structure_is_from": "the Materials Project"}], "energy_above_that_mixture_meV_per_atom": 35}, "notes_on_the_results": {"notes": ["DFT reaches this structure both by itself and after a learned potential has taken the relaxation's first steps. No distortion of lower symmetry was looked for, except any that an order of spins or orbitals brings, so the crystal may be unstable against one.", "The formation energy is relative to double hcp La, tetragonal In and rhombohedral Sb.", "The magnetic order is undecided, since the lowest states are too close to rank with confidence."]}, "run_times": {"relaxation_and_ground_state": ["The learned potential PET-MAD, first guess at the structure, which DFT may not use (16 atoms): 16 s on 4 vCPUs (AMD EPYC).", "r²SCAN single point, 3 runs (16 atoms): from 32 s (96 k-points, light settings) to 98 s (36 k-points, spin-polarised) on 4 vCPUs (AMD EPYC), summing to 3.0 min.", "r²SCAN single point, 9 runs (spin-polarised): from 32 s (16 atoms, 96 k-points, light settings) to 3.6 min (32 atoms, 144 k-points) on 16 vCPUs (AMD EPYC), summing to 12 min.", "r²SCAN relaxation, 2 runs (16 atoms, spin-polarised): 75 s (36 k-points, 5 steps) and 2.3 min (96 k-points, 10 steps) on 16 vCPUs (AMD EPYC).", "r²SCAN single point with band energies (32 atoms, 144 k-points, bands at 78 k-points, spin-polarised): 7.8 min on 16 vCPUs (AMD EPYC).", "r²SCAN single point with density of states (32 atoms, 30 k-points, 240-point k-mesh for the density of states, spin-polarised): 4.3 min on 16 vCPUs (AMD EPYC).", "r²SCAN+SOC single point with density of states (32 atoms, 30 k-points, 240-point k-mesh for the density of states): 16 min on 16 vCPUs (AMD EPYC).", "Together these used 12 vCPU-hours."]}}